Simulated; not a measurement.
{"title": "The residual resistivity of NiSi2 (fluorite) with C on sites of Si, 5.8 for each 100 of all its sites, which is 9% of its Si sites", "composition, at.%": {"Ni": 33.3, "Si": 60.9, "C": 5.8}, "the perfect crystal": "NiSi2 (fluorite), Fm-3m (225)", "series": ["The residual resistivity of NiSi2 (fluorite) with C on sites of Si", "The residual resistivity of NiSi2 (fluorite) with defects, about 6 for each 100 of all the crystal's sites", "The residual resistivity of silicides with C on sites of Si, about 6 for each 100 of all the crystal's sites"], "method": "The Kubo–Greenwood formula, summed by our own script on the levels and velocities of plane-wave PAW DFT in VASP 6.6.1, in r²SCAN, PBEsol and LDA, all on structures that PBEsol relaxed at 520 eV on 2×2×2 k-points. Each method has one self-consistent run on each cell, on 8 other inequivalent k-points, at 400 eV, with a Gaussian smearing of 0.1 eV and the PBE PAW datasets C, Si and Ni. These cells have no spin, since PBEsol, begun with parallel moments, had kept none over 0.15 μB by the end of its relaxation, though its iterations can lose weak ones. A periodic cell conducts perfectly by itself, so each one's conductivity, as a mean over directions, was summed with an added scattering rate η of 0.1 to 0.5 eV (a Lorentzian's half width), and fitted to 1/(ρ + aη) + cη. The result is the cells' mean ρ, and the extrapolation is our own. The atoms are at rest, so it leaves out phonons, as well as grain boundaries, surfaces, spin–orbit coupling and localisation beyond the cell.", "structures found by": "Three supercells of different shapes each had 69 Ni and 138 Si sites. In each, 12 random Si atoms were replaced by C. Each cell was shaken and relaxed on the learned potential PET-MAD, and PBEsol then relaxed its atoms and its cell. The disorder is frozen in, and wasn't annealed. We didn't calculate whether the crystal would hold so much, or would hold it in this form, so a real film may instead have other defects, clusters or a second phase.", "our tests": "We compared about 680 of our results with about 3 defects for each 100 sites, in PBEsol, with the dilute limit by another method and program, which they needn't match exactly. In hosts with ample carriers, about 530 defects with no spin gave a median of 0.99 times that limit, with four fifths between 0.78 and 1.22 times, and all between 0.3 and 2.5. Another 70 weak scatterers, whose limit is under 5 µΩ·cm, gave 0.8 to 2.3 times, and 34 that were run with spin 0.2 to 1.9. In semimetals and other hosts with few carriers, 46 gave 0.1 to 3.3 times. That leaves out the cases that we call unresolved and ten whose guests lay in another place, and no larger amount was compared. The functionals share these errors, so their spread is no bound on them.", "lab check": "This method narrowly passed its lab check on crystals. r²SCAN (or PBEsol, for three with moments) was off by a factor of 1.32 on average, where our limit for passing is 1.35, against the measured residual resistivities of 21 crystals with 2 to 26% of vacancies or solutes. It gave 0.6 to 1.3 times the measured value, but 3.5 times for one nitride whose perfect crystal is unstable. It put in the right order all ten pairs that differ only in amount, and whose measured values differ by over 20%. None had interstitials or exchanged atoms, and none was of NiAl, TiN, Ru, Mo, Rh or Ir.", "doubts": ["Some of these results are doubtful; see the notes after them."], "results": {"r²SCAN": {"the residual resistivity, in µΩ·cm": 98.3, "the same from each cell alone, µΩ·cm": [128, 130, 37.2], "the same from η of 0.2 to 0.6 eV, µΩ·cm": 105, "the same for the perfect crystal, which should give zero, µΩ·cm": 1.5, "states at the Fermi level, per eV and atom": 0.25, "the perfect crystal's states there": 0.26}, "PBEsol": {"the residual resistivity, in µΩ·cm": 91.5, "the same from each cell alone, µΩ·cm": [120, 118, 36.2], "the same from η of 0.2 to 0.6 eV, µΩ·cm": 96.6, "the same for the perfect crystal, which should give zero, µΩ·cm": 0.9, "states at the Fermi level, per eV and atom": 0.28, "the perfect crystal's states there": 0.3}, "LDA": {"the residual resistivity, in µΩ·cm": 89.9, "the same from each cell alone, µΩ·cm": [118, 116, 35.4], "the same from η of 0.2 to 0.6 eV, µΩ·cm": 94.6, "the same for the perfect crystal, which should give zero, µΩ·cm": 0.8, "states at the Fermi level, per eV and atom": 0.28, "the perfect crystal's states there": 0.31}}, "the methods' range, as % of their mean": 9, "the resistivity over the number of defects for each 100 of all the sites, µΩ·cm": {"r²SCAN": 17, "PBEsol": 16, "LDA": 16}, "each element's rough share of the states at the Fermi level within the atoms' spheres, in r²SCAN, %": {"Ni": 66, "Si": 28, "C": 6}, "the relaxed cells, in PBEsol": {"density, g/cm³": 4.89, "the perfect crystal's density, g/cm³": 4.87, "swelling over the perfect crystal with as many sites, % by volume (unsure by 0.5 points or more)": -2.9, "the largest principal strain of any cell against the perfect crystal, at equal volumes, % (unsure by up to 2 points)": 2.0, "rms move of the atoms from their sites, Å": 0.31, "shortest and typical distance from an atom of the first element to the nearest of the second, Å": {"C–C": [2.8, 3.33], "C–Ni": [1.86, 2.08], "C–Si": [1.83, 2.13], "Ni–Ni": [2.4, 3.61], "Ni–Si": [2.15, 2.28], "Si–Si": [2.4, 2.6]}}, "the first cell": {"vectors, Å": [[5.492, -7.889, 7.967], [-10.876, -8.008, -2.847], [7.99, -8.044, -10.611]], "atoms, Å": [["C", 1.08, -20.43, -2.14], ["C", -1.63, -12.39, -9.87], ["C", -2.51, -10.44, -7.53], ["C", 1.03, -4.64, -3.42], ["C", -2.14, -17.98, 0.44], ["C", -3.09, -6.26, -3.36], ["C", -0.75, -13.25, 2.57], ["C", 1.49, -8.99, 1.08], ["C", -3.85, -3.59, -0.93], ["C", 1.32, -11.23, 3.64], ["C", 1.01, -3.48, 1.41], ["C", 3.06, -6.36, 2.51], ["Si", 1.27, -14.52, -9.53], ["Si", 4.04, -11.97, -6.7], ["Si", 3.97, -12.0, -9.48], ["Si", 6.65, -9.15, -6.59], ["Si", 6.65, -9.29, -9.21], ["Si", -1.43, -14.42, -9.52], ["Si", 1.26, -17.24, -6.74], ["Si", 3.95, -14.72, -4.04], ["Si", 4.04, -14.62, -6.76], ["Si", 6.68, -11.96, -4.06], ["Si", 6.67, -11.94, -6.66], ["Si", -1.46, -17.16, -6.82], ["Si", -1.45, -17.19, -9.4], ["Si", 1.23, -14.53, -6.79], ["Si", 3.94, -17.37, -4.0], ["Si", 6.68, -14.74, -1.47], ["Si", 6.72, -14.72, -4.09], ["Si", 9.34, -11.98, -1.36], ["Si", 9.41, -12.01, -4.04], ["Si", 1.14, -17.33, -4.01], ["Si", 6.6, -17.32, -1.33], ["Si", 3.94, -6.55, -6.69], ["Si", 9.3, -14.69, -1.46], ["Si", 1.04, -20.03, -4.04], ["Si", 3.88, -17.43, -1.09], ["Si", 1.27, -9.29, -6.65], ["Si", -1.4, -14.48, -6.82], ["Si", 1.37, -11.98, -3.96], ["Si", 1.27, -11.92, -6.7], ["Si", 3.99, -9.2, -4.0], ["Si", 3.9, -9.27, -6.68], ["Si", -4.13, -14.4, -6.9], ["Si", -4.29, -14.52, -9.57], ["Si", -1.32, -11.67, -6.67], ["Si", 1.3, -14.63, -4.03], ["Si", 4.04, -11.99, -1.4], ["Si", 3.99, -11.96, -4.05], ["Si", 6.8, -9.23, -1.4], ["Si", 6.76, -9.23, -4.05], ["Si", -1.39, -14.55, -4.08], ["Si", 1.1, -17.34, -1.38], ["Si", 4.05, -14.59, 1.38], ["Si", 3.98, -14.72, -1.37], ["Si", 6.59, -12.01, 1.2], ["Si", 6.7, -12.0, -1.49], ["Si", -1.44, -17.24, -1.16], ["Si", -1.44, -17.31, -4.17], ["Si", 1.36, -14.58, -1.34], ["Si", 6.6, -14.54, 1.38], ["Si", -6.68, -11.6, -6.86], ["Si", 9.06, -11.93, 1.42], ["Si", -3.78, -9.25, -6.63], ["Si", -4.01, -11.81, -6.91], ["Si", -1.31, -9.2, -4.02], ["Si", 1.28, -6.48, -3.9], ["Si", -1.34, -11.92, -4.02], ["Si", 1.41, -9.29, -1.2], ["Si", 1.34, -9.21, -3.92], ["Si", 4.15, -6.53, -1.42], ["Si", 4.15, -6.5, -4.11], ["Si", -3.94, -11.87, -4.03], ["Si", -1.35, -14.66, -1.36], ["Si", 0.69, -12.1, 2.04], ["Si", 1.33, -11.92, -1.26], ["Si", 4.2, -9.29, 1.2], ["Si", 4.13, -9.29, -1.47], ["Si", -4.03, -14.64, -1.5], ["Si", -4.02, -14.59, -4.18], ["Si", -1.23, -11.88, -1.07], ["Si", 1.46, -14.54, 1.37], ["Si", 3.44, -11.81, 3.81], ["Si", 3.95, -11.88, 1.24], ["Si", 7.06, -9.37, 3.93], ["Si", 6.82, -9.44, 1.25], ["Si", -1.41, -14.47, 1.25], ["Si", -6.8, -9.35, -4.18], ["Si", -4.03, -9.28, -4.01], ["Si", -1.04, -6.3, -1.13], ["Si", -1.35, -6.64, -3.83], ["Si", 1.27, -4.11, -1.53], ["Si", -4.03, -11.94, -1.45], ["Si", -1.52, -9.43, 1.23], ["Si", -1.24, -9.29, -1.27], ["Si", 1.6, -6.98, 1.55], ["Si", 1.58, -6.59, -1.25], ["Si", -6.64, -11.87, -1.57], ["Si", -6.73, -11.93, -4.22], ["Si", -3.99, -9.19, -1.45], ["Si", 1.28, -9.25, 3.91], ["Si", 4.01, -6.88, 3.99], ["Si", 4.32, -6.78, 1.23], ["Si", -4.11, -11.97, 1.13], ["Si", -1.38, -14.61, 3.84], ["Si", 4.24, -9.46, 6.51], ["Si", 4.03, -9.35, 3.83], ["Si", -4.15, -14.59, 3.73], ["Si", -4.08, -14.65, 1.15], ["Si", -1.65, -11.96, 3.63], ["Si", 1.31, -1.57, -1.5], ["Si", -6.75, -6.59, -1.54], ["Si", -6.89, -9.34, -1.58], ["Si", 4.01, -14.54, -9.48], ["Si", -3.94, -6.69, -1.74], ["Si", -0.97, -3.92, 1.35], ["Si", -1.86, -4.08, -1.56], ["Si", -9.49, -9.4, -1.53], ["Si", -4.1, -9.13, 1.11], ["Si", 6.82, -14.73, -6.74], ["Si", -1.16, -6.58, 1.29], ["Si", 9.37, -11.88, -6.58], ["Si", 1.25, -17.25, -9.44], ["Si", 3.72, -20.02, -6.81], ["Si", 6.64, -17.45, -4.12], ["Si", -1.47, -9.33, 3.77], ["Si", 9.37, -14.75, -4.17], ["Si", 1.18, -19.98, -6.8], ["Si", -6.91, -11.89, 1.01], ["Si", 3.81, -17.26, -6.68], ["Si", 6.55, -19.99, -4.22], ["Si", 4.04, -9.35, -9.33], ["Si", 9.26, -17.69, -4.06], ["Si", 12.15, -14.71, -1.49], ["Si", 12.0, -14.79, -4.04], ["Si", 3.98, -19.97, -4.02], ["Si", -1.56, -14.87, -12.25], ["Si", 1.39, -11.97, -9.47], ["Ni", -0.11, -15.94, -10.79], ["Ni", 2.74, -13.22, -11.04], ["Ni", 5.58, -10.75, -10.45], ["Ni", -0.09, -18.54, -8.07], ["Ni", 2.58, -15.83, -8.12], ["Ni", 5.41, -13.28, -8.08], ["Ni", 8.02, -10.45, -7.78], ["Ni", 2.49, -18.68, -5.31], ["Ni", 5.31, -16.03, -5.39], ["Ni", 8.0, -13.29, -5.36], ["Ni", 5.24, -18.71, -2.6], ["Ni", 8.03, -16.16, -2.78], ["Ni", 10.71, -13.36, -2.69], ["Ni", -2.89, -13.56, -11.03], ["Ni", -2.82, -15.75, -8.18], ["Ni", -0.09, -13.12, -8.15], ["Ni", 2.67, -10.68, -8.04], ["Ni", 5.24, -7.91, -7.96], ["Ni", -0.08, -15.89, -5.43], ["Ni", 2.66, -13.32, -5.39], ["Ni", 5.3, -10.55, -5.32], ["Ni", -0.34, -18.67, -2.67], ["Ni", 2.58, -16.06, -2.66], ["Ni", 5.33, -13.37, -2.77], ["Ni", 8.09, -10.61, -2.75], ["Ni", 5.37, -15.9, -0.01], ["Ni", 7.95, -13.36, -0.14], ["Ni", -5.48, -13.0, -8.34], ["Ni", -3.27, -11.46, -9.08], ["Ni", -2.71, -13.17, -5.48], ["Ni", 0.09, -10.6, -5.21], ["Ni", 2.62, -7.84, -5.3], ["Ni", -2.7, -16.0, -2.79], ["Ni", -0.03, -13.28, -2.66], ["Ni", 2.69, -10.61, -2.67], ["Ni", 5.48, -7.86, -2.74], ["Ni", 0.1, -15.85, 0.07], ["Ni", 2.74, -13.29, -0.07], ["Ni", 5.45, -10.63, -0.18], ["Ni", 5.25, -13.02, 2.82], ["Ni", 7.43, -11.56, 3.21], ["Ni", -5.25, -10.62, -5.39], ["Ni", -2.77, -7.83, -5.13], ["Ni", -5.37, -13.27, -2.85], ["Ni", -2.58, -10.59, -2.61], ["Ni", 0.08, -7.85, -2.49], ["Ni", 2.9, -5.17, -2.8], ["Ni", -2.78, -13.32, -0.17], ["Ni", 0.28, -10.53, 0.31], ["Ni", 2.9, -7.98, -0.13], ["Ni", -2.73, -15.93, 2.55], ["Ni", 0.87, -14.09, 3.51], ["Ni", 2.48, -10.32, 2.18], ["Ni", 5.61, -8.12, 2.67], ["Ni", 5.38, -10.87, 4.97], ["Ni", -8.32, -10.89, -2.82], ["Ni", -5.51, -8.04, -2.78], ["Ni", 1.69, -12.38, 5.25], ["Ni", -5.41, -10.52, -0.21], ["Ni", -2.61, -7.78, -0.15], ["Ni", 0.61, -5.24, 0.35], ["Ni", -5.63, -13.34, 2.34], ["Ni", -3.04, -10.54, 2.52], ["Ni", -0.05, -8.17, 2.43], ["Ni", 2.32, -4.61, 2.16], ["Ni", -2.83, -13.27, 5.11], ["Ni", -0.19, -10.76, 4.93], ["Ni", 2.72, -8.25, 5.38], ["Ni", 0.03, -0.19, -0.15]]}, "notes_on_the_results": {"doubts": ["In r²SCAN, PBEsol and LDA the cells differ so much that the value is over 15% unsure.", "In the relaxation up to 17 of a cell's atoms on sites moved by over 0.6 Å, so many of its defects may have changed their form, and the name says only how they began."]}, "run_times": ["relaxations with the learned potential PET-MAD, and not DFT, 4 runs (207 atoms): 50 to 257 s each on 4 vCPUs (AMD EPYC).", "PBEsol test for moments, in VASP, 4 runs (207 atoms): 1,233 to 1,855 s each on 32 vCPUs (AMD EPYC, Intel Xeon).", "PBEsol relaxation, in VASP, 9 runs (207 atoms): 617 to 6,941 s each on 32 vCPUs (AMD EPYC, Intel Xeon).", "r²SCAN single point with optical matrix elements, in VASP, 6 runs (207 atoms): 1,464 to 2,926 s each on 32 vCPUs (AMD EPYC, Intel Xeon).", "PBEsol single point with optical matrix elements, in VASP, 6 runs (207 atoms): 966 to 2,801 s each on 32 vCPUs (AMD EPYC, Intel Xeon).", "LDA single point with optical matrix elements, in VASP, 6 runs (207 atoms): 966 to 2,823 s each on 32 vCPUs (AMD EPYC, Intel Xeon)."]}